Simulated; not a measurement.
{"material": "amorphous SiO₂/largely crystalline HfO₂ with an oxide layer of 75% Sn and 25% Y", "family": "dipole layers between amorphous silica and largely crystalline hafnia", "design": {"dopant": "Sn", "codopant": "Y", "share": 25}, "added_cations_1e14_per_cm2": {"Sn": 5.44, "Y": 1.81}, "method": "Learned potentials made this structure. NEP89 quenched the two films, and PET-MAD relaxed them, and then, with every mass set to 25 u, melted the middle of the stack at 5000 K, held it at 3200 K for 4.5 ps, cooled it to 1400 K in 9 ps and then to 100 K, and relaxed it. r²SCAN at 500 eV (PAW, Γ point, dipole correction) then relaxed it for up to 12 steps, towards 0.12 eV/Å. Atoms tagged 0 stayed where the potentials put them, and those tagged 2 moved as one body. The undoped stacks' and crystalline oxides' values were calculated beforehand in the DFT code, with the same PAW files. A threshold shift is the vacuum step of a blank, which is the same stack with a layer of HfO₂, less this stack's.", "check_against_measurements": "This method missed its check: for six elements, differences between mean shifts were 0.32 V off, where 0.25 was allowed and predicting no change gives 0.44. That supports a large change's direction, and not its size. The other quantities are unchecked. No measured shift was compared for Sn. Measured with Y alone, in other stacks: −0.14 V for 0.1 nm of its oxide, and −0.22 V for 0.7 nm (Zheng et al., IEEE Transactions on Electron Devices, 2022).", "limits": "There is no silicon channel, gate metal or fixed charge, and the layer was put at the interface by hand. The potentials have no explicit long-range electrostatics. PET-MAD's energies favour large dipoles more than r²SCAN's do, so it probably exaggerates differences between layers. The slab's free faces can set its gap. The melt's height is fixed by an assumed volume for each oxide, which the added thickness mostly repeats.", "note": "This is one small glass. Its step scatters from glass to glass by 0.6 to 1.2 V, depending on the layer, so only the mean of many is a prediction. A state's shares are as the DFT code divides it among the atoms, and another division would give other shares.", "zero_of_the_shifts": "The blank only adds HfO₂ to HfO₂, which should shift nothing, yet its vacuum step lies 0.26 ± 0.05 V from that of the stack with no layer, for an unknown cause. So the zero of these shifts is unsure by about that much, and those from the blank were mostly more negative than the measured ones. This layer's mean shift is negative from the blank and positive from the stack with no layer, so the calculation doesn't show which way it moves a threshold.", "threshold_shift_of_all_cells_V": {"mean": -0.056, "standard_error": 0.067, "cells": 123, "mean_from_the_stack_with_no_layer": 0.187}, "r2SCAN": {"vacuum_step_hafnia_less_silica_eV": -1.318, "slab_gap_eV": 2.413, "highest_filled_state_shares": {"O": 0.95, "Si": 0.0, "Hf": 0.05, "Sn": 0.0, "Y": 0.0}, "lowest_empty_state_shares": {"O": 0.58, "Si": 0.03, "Hf": 0.01, "Sn": 0.37, "Y": 0.01}, "threshold_shift_V": -0.275, "largest_force_left_eV_per_angstrom": 0.082, "dopants": {"Sn": {"effective_coordination_number": 4.63, "oxygen_bond_angstrom": 2.002, "share_of_its_oxygens_on_Si": 0.57, "share_of_its_oxygens_on_Hf": 0.3}, "Y": {"effective_coordination_number": 5.34, "oxygen_bond_angstrom": 2.307, "share_of_its_oxygens_on_Si": 0.36, "share_of_its_oxygens_on_Hf": 0.64}}, "Si_O_Si_bridges": 40, "oxygens_on_one_Si": 16, "O_O_bonds": 0}, "structure_from_the_learned_potentials": {"cell_angstrom": [10.5, 10.5, 29.0], "elements": "O O O Si O Si O Si O O O Si Si O Si O Si O O Si O O O Si Si O O O Si Si O Si O Si O Si O Si O Si O O Si O Si O O O O Si O O O O O O O O O O Si O Si O Si O O O O O Si O O O O O Hf O Hf Hf Hf Hf O O O O Hf O O Hf O O Hf O O Hf O O Hf O O O Hf O O O O Hf O Hf Hf O O O Hf O Hf O Hf O Hf O O Hf O O O O O O O O O O Hf Hf O Hf O Hf O O Hf O O Sn O Sn O Sn O O Y O O O Sn Sn O O Y O O O O Sn O", "tags": "00010110010111000001011011011100011010101001101101001010110000110101000111112111221121212222221222112111212122122211121211122221211211212212211211111111111111111111111", "positions_angstrom": [[5.747, 2.725, 7.561], [1.735, 3.892, 5.592], [0.318, 4.396, 7.738], [6.218, 3.17, 9.004], [6.294, 5.914, 7.421], [3.711, 3.783, 10.55], [0.879, 6.41, 12.201], [0.259, 4.372, 6.111], [9.318, 0.576, 5.33], [8.374, 5.726, 14.97], [5.131, 6.697, 5.325], [0.089, 0.752, 15.02], [1.044, 4.816, 9.16], [1.404, 4.001, 12.845], [8.843, 1.992, 5.99], [10.344, 5.91, 5.708], [7.461, 5.685, 8.523], [9.013, 8.357, 5.97], [1.593, 8.544, 7.694], [6.24, 9.029, 11.028], [6.5, 4.325, 5.37], [5.618, 8.868, 9.567], [0.37, 8.424, 10.211], [5.953, 2.95, 5.972], [1.537, 7.944, 9.219], [6.139, 7.632, 11.855], [3.918, 0.04, 8.557], [0.07, 4.587, 10.455], [8.164, 4.685, 13.743], [4.177, 8.94, 8.88], [9.634, 3.344, 5.5], [9.035, 6.769, 6.172], [1.346, 0.962, 8.363], [0.323, 4.91, 12.042], [3.896, 4.704, 11.888], [6.416, 5.857, 5.791], [8.574, 7.247, 12.398], [2.049, 9.017, 6.212], [6.562, 1.862, 9.868], [10.226, 0.905, 8.394], [7.413, 6.295, 10.055], [4.352, 7.884, 7.664], [3.193, 3.701, 6.32], [1.481, 6.349, 9.007], [7.306, 6.512, 11.669], [0.735, 9.336, 5.354], [2.984, 8.406, 9.841], [2.399, 4.021, 9.641], [9.304, 1.963, 7.559], [8.852, 0.182, 11.187], [8.743, 6.346, 7.745], [9.842, 10.011, 7.667], [9.45, 4.513, 12.797], [4.4, 3.028, 5.407], [7.871, 1.215, 12.118], [3.531, 5.275, 6.801], [5.044, 4.07, 9.665], [3.827, 2.248, 11.129], [7.236, 1.981, 5.655], [2.794, 10.474, 6.319], [9.833, 9.723, 6.067], [7.792, 6.409, 5.217], [1.284, 3.244, 14.289], [9.886, 10.005, 12.233], [3.943, 6.858, 6.427], [9.62, 0.879, 9.932], [7.516, 4.09, 8.84], [7.017, 5.194, 12.639], [2.828, 7.73, 5.614], [3.059, 2.506, 7.442], [2.815, 0.906, 7.672], [5.379, 10.093, 11.893], [4.822, 5.034, 14.854], [1.89, 5.604, 19.436], [2.147, 6.372, 16.065], [0.322, 1.964, 13.971], [0.441, 5.712, 23.353], [2.865, 0.497, 19.312], [7.264, 1.638, 19.57], [9.647, 9.402, 18.351], [2.192, 8.376, 22.248], [7.44, 5.713, 23.353], [5.688, 2.278, 13.337], [9.06, 0.177, 14.804], [7.442, 6.965, 21.769], [7.949, 3.252, 14.597], [9.19, 8.376, 22.251], [5.729, 8.498, 20.032], [7.439, 4.241, 21.965], [5.688, 3.125, 22.255], [0.44, 9.491, 21.965], [9.189, 4.565, 23.78], [7.442, 0.46, 23.359], [7.438, 1.714, 21.777], [6.489, 10.198, 14.71], [0.441, 0.459, 23.359], [5.695, 9.813, 23.78], [2.19, 4.563, 23.783], [1.685, 4.705, 17.401], [2.17, 3.039, 20.234], [7.443, 9.494, 21.962], [3.707, 5.12, 17.705], [7.194, 4.733, 19.59], [0.148, 1.35, 16.513], [5.685, 1.757, 23.731], [9.041, 5.259, 20.143], [2.189, 7.005, 23.721], [0.372, 2.264, 19.666], [5.69, 7.008, 23.723], [3.939, 5.712, 23.351], [4.201, 6.351, 16.152], [3.937, 4.239, 21.963], [9.188, 9.811, 23.783], [9.192, 1.755, 23.731], [1.85, 0.61, 17.369], [0.154, 3.574, 18.22], [4.305, 9.576, 19.032], [2.188, 1.753, 23.734], [0.0, 6.358, 19.651], [5.688, 4.567, 23.777], [3.834, 2.227, 19.444], [10.487, 6.007, 17.657], [9.575, 8.172, 19.882], [2.188, 3.122, 22.258], [0.44, 6.964, 21.768], [3.941, 6.965, 21.768], [2.193, 9.81, 23.778], [8.236, 0.138, 18.903], [9.193, 7.006, 23.725], [0.41, 0.481, 18.891], [2.779, 8.272, 19.942], [0.44, 1.712, 21.776], [9.027, 2.645, 20.243], [5.687, 6.005, 19.583], [9.188, 3.124, 22.257], [3.695, 6.512, 19.6], [3.937, 1.713, 21.776], [5.693, 8.376, 22.249], [7.565, 5.847, 17.899], [3.943, 0.46, 23.358], [3.945, 9.492, 21.964], [0.924, 9.033, 17.282], [6.546, 7.628, 18.22], [0.44, 4.239, 21.966], [4.375, 7.59, 17.95], [5.613, 1.461, 11.497], [2.843, 2.8, 14.541], [5.077, 9.397, 15.873], [10.441, 8.029, 14.301], [7.536, 1.323, 14.108], [5.715, 3.234, 20.137], [1.424, 10.286, 15.049], [9.002, 4.455, 16.875], [5.376, 0.838, 19.414], [5.975, 9.526, 17.65], [8.4, 8.358, 17.152], [1.532, 8.259, 15.525], [4.252, 3.744, 13.555], [2.656, 2.511, 17.726], [3.583, 8.204, 15.132], [8.224, 7.98, 15.045], [3.63, 10.221, 16.989], [0.74, 4.064, 15.587], [7.759, 9.549, 10.744], [6.048, 7.512, 15.971], [10.381, 8.092, 12.14], [7.528, 3.186, 18.23]]}, "structure_after_r2SCAN": {"cell_angstrom": [10.5, 10.5, 29.0], "elements": "O O O Si O Si O Si O O O Si Si O Si O Si O O Si O O O Si Si O O O Si Si O Si O Si O Si O Si O Si O O Si O Si O O O O Si O O O O O O O O O O Si O Si O Si O O O O O Si O O O O O Hf O Hf Hf Hf Hf O O O O Hf O O Hf O O Hf O O Hf O O Hf O O O Hf O O O O Hf O Hf Hf O O O Hf O Hf O Hf O Hf O O Hf O O O O O O O O O O Hf Hf O Hf O Hf O O Hf O O Sn O Sn O Sn O O Y O O O Sn Sn O O Y O O O O Sn O", "tags": "00010110010111000001011011011100011010101001101101001010110000110101000111112111221121212222221222112111212122122211121211122221211211212212211211111111111111111111111", "positions_angstrom": [[5.747, 2.725, 7.561], [1.735, 3.892, 5.592], [0.318, 4.396, 7.738], [6.201, 3.192, 8.996], [6.294, 5.914, 7.421], [3.724, 3.929, 10.545], [0.937, 6.556, 12.017], [0.259, 4.372, 6.111], [9.318, 0.576, 5.33], [8.428, 5.998, 14.778], [5.131, 6.697, 5.325], [0.214, 0.962, 14.719], [1.051, 4.861, 9.122], [1.518, 4.172, 12.615], [8.843, 1.992, 5.99], [10.344, 5.91, 5.708], [7.461, 5.685, 8.523], [9.013, 8.357, 5.97], [1.593, 8.544, 7.694], [6.204, 9.131, 11.006], [6.5, 4.325, 5.37], [5.627, 8.877, 9.545], [0.37, 8.537, 10.124], [5.953, 2.95, 5.972], [1.556, 7.972, 9.21], [6.162, 7.749, 11.858], [3.918, 0.04, 8.557], [0.025, 4.68, 10.364], [8.234, 4.888, 13.627], [4.183, 8.945, 8.873], [9.634, 3.344, 5.5], [9.035, 6.769, 6.172], [1.346, 0.962, 8.363], [0.368, 5.062, 11.911], [3.986, 4.944, 11.799], [6.416, 5.857, 5.791], [8.612, 7.375, 12.258], [2.049, 9.017, 6.212], [6.481, 1.874, 9.858], [10.226, 0.905, 8.394], [7.37, 6.369, 10.001], [4.352, 7.884, 7.664], [3.193, 3.701, 6.32], [1.498, 6.386, 8.969], [7.317, 6.635, 11.597], [0.735, 9.336, 5.354], [2.999, 8.41, 9.845], [2.399, 4.08, 9.64], [9.304, 1.963, 7.559], [8.821, 0.304, 11.156], [8.743, 6.346, 7.745], [9.842, 10.011, 7.667], [9.538, 4.677, 12.727], [4.4, 3.028, 5.407], [7.893, 1.392, 12.048], [3.531, 5.275, 6.801], [5.031, 4.118, 9.605], [3.848, 2.445, 11.265], [7.236, 1.981, 5.655], [2.794, 10.474, 6.319], [9.833, 9.723, 6.067], [7.792, 6.409, 5.217], [1.36, 3.455, 14.071], [9.845, 10.104, 12.183], [3.943, 6.858, 6.427], [9.62, 0.952, 9.91], [7.516, 4.09, 8.84], [7.066, 5.298, 12.53], [2.828, 7.73, 5.614], [3.059, 2.506, 7.442], [2.815, 0.906, 7.672], [5.273, 10.18, 11.817], [4.931, 5.208, 14.73], [1.987, 6.066, 19.114], [2.319, 6.684, 15.792], [0.357, 2.214, 13.705], [0.571, 6.2, 22.98], [3.038, 0.945, 18.979], [7.404, 2.098, 19.206], [9.779, 9.889, 17.965], [2.322, 8.865, 21.876], [7.57, 6.201, 22.98], [5.769, 2.464, 13.315], [9.168, 0.397, 14.654], [7.572, 7.453, 21.397], [8.039, 3.487, 14.517], [9.32, 8.864, 21.878], [5.899, 8.987, 19.693], [7.569, 4.729, 21.592], [5.818, 3.613, 21.882], [0.57, 9.979, 21.593], [9.319, 5.053, 23.408], [7.572, 0.948, 22.986], [7.568, 2.202, 21.405], [6.61, 10.417, 14.4], [0.571, 0.948, 22.987], [5.825, 10.301, 23.408], [2.321, 5.051, 23.41], [1.82, 5.077, 17.121], [2.296, 3.489, 19.85], [7.573, 9.982, 21.589], [3.861, 5.477, 17.496], [7.331, 5.198, 19.283], [0.336, 1.596, 16.195], [5.816, 2.245, 23.359], [9.214, 5.716, 19.782], [2.319, 7.493, 23.348], [0.496, 2.667, 19.337], [5.82, 7.496, 23.35], [4.069, 6.201, 22.978], [4.364, 6.663, 15.907], [4.067, 4.728, 21.59], [9.318, 10.3, 23.411], [9.322, 2.243, 23.359], [2.051, 1.019, 17.092], [0.298, 3.923, 17.859], [4.457, 10.012, 18.695], [2.318, 2.241, 23.361], [0.122, 6.866, 19.28], [5.818, 5.055, 23.404], [3.995, 2.695, 19.102], [10.624, 6.391, 17.311], [9.659, 8.679, 19.512], [2.318, 3.61, 21.885], [0.57, 7.452, 21.395], [4.071, 7.453, 21.395], [2.323, 10.299, 23.406], [8.398, 0.703, 18.375], [9.323, 7.494, 23.352], [0.598, 0.872, 18.606], [2.918, 8.719, 19.573], [0.57, 2.201, 21.403], [9.157, 3.112, 19.876], [5.829, 6.47, 19.304], [9.318, 3.613, 21.884], [3.816, 6.934, 19.285], [4.068, 2.202, 21.403], [5.823, 8.865, 21.876], [7.707, 6.29, 17.613], [4.073, 0.948, 22.986], [4.075, 9.981, 21.592], [1.066, 9.387, 16.982], [6.706, 8.055, 17.94], [0.57, 4.728, 21.593], [4.517, 7.983, 17.637], [5.602, 1.55, 11.537], [2.897, 2.947, 14.356], [5.176, 9.676, 15.551], [10.544, 8.182, 14.126], [7.658, 1.582, 14.03], [5.841, 3.699, 19.776], [1.509, 10.482, 14.592], [9.127, 4.82, 16.624], [5.526, 1.303, 19.011], [6.1, 9.919, 17.292], [8.514, 8.751, 16.868], [1.665, 8.552, 15.266], [4.324, 3.927, 13.44], [2.826, 2.913, 17.365], [3.707, 8.488, 14.827], [8.311, 8.272, 14.801], [3.749, 10.563, 16.643], [0.859, 4.37, 15.306], [7.7, 9.7, 10.735], [6.176, 7.819, 15.678], [10.418, 8.218, 12.04], [7.632, 3.649, 17.9]]}, "run_times": ["melt and quench of 2 cells with the learned potential PET-MAD, 64 runs (167 atoms): 2,192 to 5,399 s each on 4 vCPUs (AMD EPYC, Intel Xeon).", "r²SCAN relaxation, 127 runs (167 atoms): 117 to 1,279 s each on 16 vCPUs (AMD EPYC, Intel Xeon).", "HSE06 single point, 4 runs (167 atoms): 496 to 995 s each on 16 vCPUs (AMD EPYC, Intel Xeon)."]}